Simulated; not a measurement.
{"formula": "PdSe", "space_group": "P4_2/m", "property": "surface energy and work function", "of": {"face": "(0 0 1)", "terminations": ["2 Se, with 3 Pd at 1.59 Å beneath it as cut", "Pd, with 2 Se at 0.15 Å beneath it as cut"]}, "method": {"name": "r²SCAN on a slab", "program": "dft", "known_error": "In our r²SCAN tests, work functions were 0.2 eV too low on average and up to 0.7 (37 faces of 16 crystals), and five elements' mean surface energies within 21% of measurement; compounds' are untested."}, "notes": ["The surface stress is rough: in our test on one face of a metal, it went from 0.8 to 1.9 N/m with the mesh and the thickness.", "The cut breaks 13.0 Pd–Se (2.46 to 2.47 Å) bonds per nm², for the two new faces together.", "The slab's two sides differ, so its energy and stress are their means, and any pair of numbers is in the order of the terminations.", "The slab is bare and stoichiometric. A learned potential (PET-OMat) chose its cut and starting positions, from which r²SCAN relaxed it, with its middle held. A reconstruction may have been missed, and no other thickness was tried."], "caution": "Some of these results are doubtful; see the notes after them.", "structure": {"cell": {"a": 6.789, "c": 6.96}, "sites": [["Pd", "2c", 0, 0.5, 0], ["Pd", "2e", 0, 0, 0.25], ["Pd", "4j", 0.4683, 0.2599, 0], ["Se", "8k", 0.1935, 0.3077, 0.229]], "relaxed_in": "r²SCAN", "starting_structure": "a calculated one from the Materials Project", "slab": {"atoms": 64, "thickness_A": 13.9, "surface_cell": {"a": 6.79, "b": 13.58, "gamma": 90.0}}}, "values": {"mean_surface_energy_J_per_m2": 0.94, "work_function_eV": [5.5, 5.36], "mean_tensile_surface_stress_averaged_over_directions_N_per_m": 0.4, "outer_atoms_move_out_from_slab_middle_A": [{"Se": {"least": -0.38, "greatest": -0.09}}, {"Pd": -1.03}]}, "ground_state": {"method": "r²SCAN", "program": "dft", "energy_above_hull_meV_per_atom": 0, "magnetic_order": "none"}, "notes_on_the_results": {"notes": ["Relaxing forms new Pd–Se bonds of 2.47 Å in place of severed ones, and doubles the face's cell.", "It moves Se atoms by up to 1.6 Å, so the values are of a face that has rearranged, and may no longer end as it was cut.", "Another cut of this face gives 0.9 J/m².", "The remaining notes are on the crystal's structure and ground state.", "The ground state's bands, in r²SCAN, touch or overlap only slightly, and that functional can close a real gap."]}, "run_times": {"this_property": ["The learned potential PET-OMat, first guess at the structure, which DFT may not use (16 atoms): 11 s on 4 vCPUs (AMD EPYC).", "The learned potential PET-OMat, screening and relaxations of candidate slabs, 4 runs (at most 112 atoms): from 65 s (1 face) to 8.6 min (13 faces) on 16 vCPUs, summing to 14 min.", "r²SCAN relaxation in a fixed cell, 5 runs (cell with vacuum): from 2.1 min (32 atoms, 36 k-points, 9 steps) to 6.4 min (64 atoms, 18 k-points, 8 steps) on 16 vCPUs (AMD EPYC), summing to 20 min.", "r²SCAN single point, 9 runs: from 51 s (16 atoms, 640 k-points) to 3.6 min (64 atoms, 32 k-points, cell with vacuum) on 16 vCPUs (AMD EPYC), summing to 17 min.", "r²SCAN single point with band energies (64 atoms, 30 k-points, bands at 14 k-points, cell with vacuum): 2.7 min on 16 vCPUs (AMD EPYC).", "Together these used 14 vCPU-hours.", "These runs were for 5 cuts of its faces together."]}}